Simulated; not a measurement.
{"formula": "V5Mo4Au", "space_group": "P4/mmm", "property": "optical response and colour of a metal", "method": {"name": "r²SCAN", "program": "dft", "known_error": "In our tests on 21 metals, its reflectance near 633 nm missed the measured one by 4 percentage points in the median, but by 19 to 28 in copper, TiN and AuAl₂, and in an earlier test by 38 in VN."}, "notes": ["The spectrum is that of independent particles, without local fields or spin–orbit coupling. The free electrons' damping isn't calculated, but taken as 0.1 eV. The transitions between bands are smeared by 0.1 eV, and their lifetimes, which would smooth peaks and dips, are left out.", "A reflectance is a flat surface's at normal incidence, and the colour is that of its mirror reflection in daylight. They and ε are means over polarisations. The film is free-standing and has that mean ε, and the sunlight is AM1.5G. The sphere is far smaller than the wavelength, and a value for a range is a mean over photon energy. The dip is the lowest clear local minimum from 390 to 750 nm, and its place is only rough.", "These are the figures of the magnetic order that is given, and can change much with that order. The plasma energy and colour can be far off if the moments are false.", "The lowest plasmon is taken as the first energy at which ε₁ rises through zero with an ε₂ under 2, or under 5 if that zero is sharp. The strongest peak of energy loss can lie far higher. Over 8 eV ε₁ often grazes zero, so the plasmon can be many eV wide, and another zero could have counted. Its energy hasn't been tested against measurement.", "The remaining notes are on the crystal's structure and ground state.", "r²SCAN can give a metal moments that are too large, or that the real one lacks, and can choose the wrong order."], "caution": "The crystal's structure or ground state is in some doubt; see the notes after the results.", "values": {"unscreened_plasma_energy_of_free_electrons_eV": 4.53, "least_unscreened_plasma_energy_over_polarisations_eV": 3.45, "polarisation_of_plasmon_and_onset": "across c", "lowest_plasmon_eV": 11.45, "interband_onset_eV": null, "reflectance_percent": {"450 nm": 56, "550 nm": 60, "633 nm": 61, "650 nm": 62}, "permittivity_at_633_nm": {"ε1": -3.0, "ε2": 28}, "dip_in_reflectance": {"wavelength_nm": 430, "reflectance_percent": 55}, "interband_ε2": {"0.5 eV": 106, "0.75 eV": 79, "1 eV": 70, "1.25 eV": 53, "1.5 eV": 37, "2 eV": 28, "3 eV": 22, "5 eV": 13}, "plasmonic_quality_−ε1/ε2_at_633_nm": 0.1, "colour_CIELAB": {"L*": 82, "a*": 0, "b*": 3, "C*": 3}, "sunlight_absorbed_by_an_opaque_piece_percent": 34, "daylight_through_a_10_nm_film_percent": 16, "width_of_hyperbolic_range_eV": 0.0, "absorption_of_a_small_sphere_in_water_um2_per_um3": {"400 to 700 nm": 11, "700 to 1350 nm": 3.2}, "mean_interband_ε2_from_800_to_2500_nm": 66}, "structure": {"cell": {"a": 3.09, "c": 15.328}, "sites": [["V", "1a", 0, 0, 0], ["V", "2g", 0, 0, 0.1978], ["V", "2g", 0, 0, 0.3889], ["Mo", "2h", 0.5, 0.5, 0.099], ["Mo", "2h", 0.5, 0.5, 0.2978], ["Au", "1d", 0.5, 0.5, 0.5]], "relaxed_in": "r²SCAN", "starting_structure": "a calculated one from the Alexandria database"}, "ground_state": {"method": "r²SCAN", "program": "dft", "energy_above_hull_meV_per_atom": 34, "magnetic_order": "ferromagnetic", "kind_of_order_is_decided_in_this_method": false}, "notes_on_the_results": {"notes": ["The free electrons' plasma energy is 4.53 eV (5.0 across c and 3.5 along c). The plasmon is given for light polarised across c, where the crystal conducts best. With the transitions between bands, the lowest plasmon lies at 11.45 eV, where that polarisation's ε₁ rises through zero and ε₂, with the free electrons' part, is 1.3.", "For light polarised across c, the ε₂ of the transitions between bands is already over 1 at 0.3 eV, the lowest energy that is looked at, so no onset is given. A clear window, in which it stays under 1 just above the plasmon, is looked for only where the plasmon lies under 5 eV.", "The absorption of a small sphere of it in water has no strong, clear peak between 0.5 and 5 eV, but rises to 34 μm² per μm³ by 5 eV. The sphere's plasmon needs ε₁ near −3.5 and a small ε₂.", "From 2.80 eV to 3.46 eV, ε₁ is negative for one polarisation and positive for another. But to count as hyperbolic it has to be larger in size than ε₂ in both, and no such range is 0.05 eV wide. Within that stretch it comes nearest at 3.37 eV, where ε is −1.2 + 23i across c and 1.5 + 24i along c.", "The remaining notes are on the crystal's structure and ground state.", "The magnetic order is undecided, since the lowest states are too close to rank with confidence."]}, "run_times": {"this_property": ["r²SCAN single point with independent-particle optics (10 atoms, 576 k-points, 288-point k-mesh for the optics, 163 bands, k·p interpolation between the k-points, spin-polarised): 3.2 min on 4 vCPUs (AMD EPYC)."]}}